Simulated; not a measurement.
{"formula": "Y3Cu4Ag2", "space_group": "C2/m", "property": "relaxed structure and formation energy", "method": {"name": "r²SCAN", "program": "dft", "known_error": "On alloys and other crystals with few anions or none in our tests, it missed measured formation enthalpies by 0.05 eV per atom and volumes by 1.5% on average. Its competing phases and elements may have used any of our builds. Put on one zero, their energies agreed within 0.13 meV per atom in nine of ten, but about one magnetic run in fifty ended in another state."}, "notes": ["A learned potential took the relaxation's first steps, and DFT finished it. No distortion of lower symmetry was looked for, except any that an order of spins or orbitals brings, so the crystal may be unstable against one.", "The hull is built from a list of measured and predicted phases of these elements, in the same method. Most of those were relaxed by a learned potential and then loosely by DFT, which in a few left the potential's cell as it was.", "In our tests the cohesive energies of 22 transition metals missed by 0.4 eV per atom on average, and a compound carries its elements' errors in proportion.", "The states at the Fermi level are averaged over about 0.1 eV.", "A label such as Y1 counts that element's sites, in the structure's order.", "The formation energy is relative to hcp Y (ferromagnetic in r²SCAN, unlike the real metal; the moments lower that metal by about 40 meV per Y atom), fcc Cu and fcc Ag.", "Our list of phases has no other structure of this formula, so none was compared."], "structure": {"cell": {"a": 10.548, "b": 4.295, "c": 8.404, "beta": 113.29}, "sites": [["Y", "2a", 0, 0, 0], ["Y", "4i", 0.3494, 0, 0.3156], ["Cu", "4i", 0.0687, 0, 0.4122], ["Cu", "4i", 0.2705, 0, 0.947], ["Ag", "4i", 0.3619, 0, 0.7018]], "relaxed_in": "r²SCAN", "before_relaxation": {"source": "a calculated one from the Alexandria database", "space_group": "C2/m", "cell": {"a": 10.489, "b": 4.43, "c": 8.39, "beta": 113.32}, "sites": [["Y", "2a", 0, 0, 0], ["Y", "4i", 0.3479, 0, 0.318], ["Cu", "4i", 0.0677, 0, 0.4085], ["Cu", "4i", 0.2681, 0, 0.947], ["Ag", "4i", 0.364, 0, 0.7031]]}}, "values": {"formation_energy_eV_per_atom": -0.222, "energy_above_hull_meV_per_atom": 46, "cohesive_energy_eV_per_atom": 3.96, "band_gap_eV": 0.0, "states_at_fermi_level_per_eV_per_atom": 0.59, "unenhanced_sommerfeld_coefficient_mJ_per_K2_per_mol_of_atoms": 1.38, "density_g_per_cm3": 7.0, "volume_Å3_per_atom": 19.43, "magnetic_order": "none", "dimensions_of_bonding": 3, "is_polar": false, "nearest_neighbours_Å": {"Cu–Cu": 2.43, "Cu–Ag": 2.57, "Y–Cu": 2.87}, "neighbours": {"Y1": "8 Cu (2 at 3.06, 4 at 3.13 and 2 at 3.25 Å), 4 Ag at 3.18 Å and 2 Y at 3.59 Å", "Y2": "8 Cu at 2.87 to 3.37 Å, 4 Ag (2 at 3.06, 1 at 3.11 and 1 at 3.20 Å) and 2 Y at 3.45 and 3.59 Å", "Cu1": "1 Cu at 2.44 Å, 3 Ag (2 at 2.57 and 1 at 3.09 Å) and 6 Y at 3.00 to 3.37 Å", "Cu2": "2 Cu at 2.43 Å, 1 Ag at 2.60 Å and 6 Y at 2.87 to 3.13 Å", "Ag": "4 Cu (2 at 2.57, 1 at 2.60 and 1 at 3.09 Å) and 6 Y at 3.06 to 3.20 Å"}, "shortest_distances_of_other_pairs_Å": {"Ag–Ag": 3.92}, "lowest_mixture_of_other_formulas": [{"formula": "YCu2", "space_group": "Imma", "share_of_atoms": 0.667, "formation_energy_eV_per_atom": -0.244, "structure_is_from": "the Materials Project"}, {"formula": "YAg2", "space_group": "I4/mmm", "share_of_atoms": 0.333, "formation_energy_eV_per_atom": -0.315, "structure_is_from": "the Materials Project"}], "energy_above_that_mixture_meV_per_atom": 46}, "notes_on_the_results": {"notes": ["No lower state came from starting with parallel or opposed spins."]}, "run_times": {"relaxation_and_ground_state": ["The learned potential PET-MAD, first guess at the structure, which DFT may not use (9 atoms): 11 s on 4 vCPUs (Intel Xeon).", "r²SCAN single point, 3 runs (9 atoms): from 10 s (192 k-points, light settings) to 22 s (64 k-points, spin-polarised) on 4 vCPUs (AMD EPYC), summing to 52 s.", "r²SCAN single point, 10 runs: from 8 s (9 atoms, 192 k-points, spin-polarised, light settings) to 26 s (18 atoms, 96 k-points, spin-polarised, light settings) on 16 vCPUs (AMD EPYC), summing to 2.3 min.", "r²SCAN relaxation, 2 runs (9 atoms): 13 s (240 k-points, 5 steps) and 24 s (576 k-points, 6 steps) on 16 vCPUs (AMD EPYC).", "r²SCAN single point with band energies (9 atoms, 240 k-points, bands at 414 k-points): 18 s on 16 vCPUs (AMD EPYC).", "Together these used 56 vCPU-minutes."]}}